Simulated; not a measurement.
{"formula": "C14H32B2MnO18", "space_group": "P-1", "property": "refractive index and optical absorption", "method": {"name": "r²SCAN+rVV10 by independent particles, moved to HSE06's gap, without excitons, local fields, phonons or spin–orbit coupling", "program": "dft", "known_error": "We have no test on magnets, and in our tests on 54 other crystals with direct gaps over 1.2 eV, it missed the refractive index measured below the gap by 3% on average."}, "notes": ["The onsets share the error of HSE06's gap. In our tests on eight chalcogenides of divalent manganese, HSE06 missed the measured gap by 0.3 eV on average, and was about 1 eV too narrow in the one oxide.", "The remaining notes are on the crystal's structure and ground state.", "Without a U, the gap in r²SCAN+rVV10 of a compound with moments on an open d shell can be several times too narrow.", "r²SCAN+rVV10 can choose the wrong magnetic order, or give one to a crystal that really has none."], "caution": "Some of these results are doubtful; see the notes after them.", "values": {"refractive_index_at_long_wavelengths": 1.61, "electronic_permittivity": 2.59, "refractive_index_at_589_nm": 1.63, "refractive_index_at_589_nm_by_polarisation": {"along a": 1.47, "nearly perpendicular to the ac plane": 1.68, "at 4° from c": 1.73}, "birefringence_at_long_wavelengths": 0.236, "birefringence_at_589_nm": 0.261, "abbe_number": 36, "onset_of_direct_absorption_at_1_per_μm_eV": 5.38, "onset_above_band_gap_eV": 1.87, "onset_of_direct_absorption_at_10_per_μm_eV": 5.44, "direct_absorption_at_589_nm_per_μm": 0, "efficiency_of_an_ideal_solar_cell_0.5_μm_thick_by_direct_absorption_percent": 0.4}, "structure": {"cell": {"a": 6.556, "b": 9.564, "c": 9.76, "alpha": 98.44, "beta": 92.1, "gamma": 107.3}, "sites": [["Mn", "1a", 0, 0, 0], ["H", "2i", 0.007, 0.8933, 0.3698], ["H", "2i", 0.0736, 0.2867, 0.9565], ["H", "2i", 0.1745, 0.7849, 0.0578], ["H", "2i", 0.1803, 0.2247, 0.2488], ["H", "2i", 0.184, 0.0641, 0.2718], ["H", "2i", 0.1895, 0.3273, 0.5178], ["H", "2i", 0.2114, 0.839, 0.3604], ["H", "2i", 0.2065, 0.3307, 0.7714], ["H", "2i", 0.2354, 0.4395, 0.1857], ["H", "2i", 0.239, 0.0234, 0.5495], ["H", "2i", 0.2842, 0.0464, 0.8084], ["H", "2i", 0.3422, 0.6831, 0.2186], ["H", "2i", 0.3951, 0.1711, 0.6355], ["H", "2i", 0.3636, 0.8027, 0.5875], ["H", "2i", 0.3743, 0.8058, 0.8394], ["H", "2i", 0.4202, 0.1378, 0.943], ["B", "2i", 0.2762, 0.56, 0.3722], ["C", "2i", 0.23, 0.4324, 0.5884], ["C", "2i", 0.2381, 0.4336, 0.7305], ["C", "2i", 0.2764, 0.5645, 0.5332], ["C", "2i", 0.2915, 0.5682, 0.8224], ["C", "2i", 0.3033, 0.5689, 0.975], ["C", "2i", 0.3278, 0.6982, 0.6266], ["C", "2i", 0.3348, 0.7008, 0.7694], ["O", "2i", 0.041, 0.8093, 0.0701], ["O", "2i", 0.1497, 0.1215, 0.2045], ["O", "2i", 0.1636, 0.9258, 0.388], ["O", "2i", 0.2235, 0.4277, 0.2852], ["O", "2i", 0.2475, 0.4475, 0.0202], ["O", "2i", 0.2623, 0.0917, 0.639], ["O", "2i", 0.3067, 0.045, 0.9081], ["O", "2i", 0.3346, 0.6933, 0.3222], ["O", "2i", 0.3682, 0.6934, 0.0564]], "relaxed_in": "r²SCAN+rVV10", "starting_structure": "a measured one from the Crystallography Open Database"}, "ground_state": {"method": "r²SCAN+rVV10", "program": "dft", "energy_above_hull_meV_per_atom": 99, "magnetic_order": "ferromagnetic", "kind_of_order_is_decided_in_this_method": false}, "notes_on_the_results": {"notes": ["Every transition is moved up by 1.80 eV, which makes the least direct gap 3.53 eV, as in HSE06. The band gap in HSE06 is 3.50 eV, and without phonons nothing is absorbed between the two.", "The transition across r²SCAN+rVV10's least direct gap, at Γ, is forbidden or nearly so: its Kane energy 2|p|²/m is under 0.01 eV. The first transition at that point whose mean Kane energy is 1 eV or more lies 2.09 eV higher.", "Direct absorption that is under 1 per μm, but can still matter in a thick piece, begins at the least direct gap of 3.53 eV.", "Some polarisation reaches 1 per μm at 3.58 eV, and each has done so by 5.42 eV. But they don't all reach it at once until 5.58 eV.", "Up to 11 eV, the mean ε₂, smoothed by 0.1 eV, has peaks of 3.0 at 5.9 eV, 2.7 at 7.1 eV and 1.3 at 10.3 eV.", "The shift exceeds the gap that it corrects, so the strength of the absorption near the edge is uncertain. Where that absorption is strong, the index is uncertain too, even at long wavelengths. In a magnet one shift for all transitions is crude, and those within an ion's own shell, which colour many such crystals, are missing.", "The remaining notes are on the crystal's structure and ground state.", "Its volume ends 6% smaller than in the measured structure from which it began. The calculation leaves out thermal and zero-point expansion.", "The magnetic order is undecided, since the lowest states are too close to rank with confidence."]}, "run_times": {"this_property": ["HSE06 single point with band energies (67 atoms, 18 k-points, bands at 9 k-points, spin-polarised): 78 s on 32 vCPUs (Intel Xeon).", "r²SCAN+rVV10 single point with independent-particle optics (67 atoms, 72 k-points, 36-point k-mesh for the optics, 265 bands, k·p interpolation between the k-points, spin-polarised): 4.1 min on 16 vCPUs (Intel Xeon).", "r²SCAN+rVV10 single point with independent-particle optics (67 atoms, 72 k-points, 1 k-point for the optics, 89 empty bands, spin-polarised): 1.8 min on 16 vCPUs (AMD EPYC).", "Together these used 2.3 vCPU-hours."]}}